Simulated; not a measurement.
{"formula": "YSc3Se6", "space_group": "P2_1/m", "property": "point defect", "of": {"defect": "Sc vacancy", "site": ["Sc", "2e", 0.1662, 0.25, 0.5957]}, "method": {"name": "HSE06 supercell at one k-point, with the atoms held where r²SCAN left them after a search in PBEsol, and corrected for its size", "program": "VASP 6.6.1, with our DFT code for the band gap and the permittivities, and pydefect 0.10.1 for the correction", "known_error": "This sort of defect wasn't checked systematically, but donors' levels deeper than 0.1 eV were 0.3 eV from measured ones on average, and anion vacancies' 0.5 eV; it binds localised holes less deeply than our study in r²SCAN, by up to 2 eV in the widest gaps."}, "notes": ["At a charge of −1 or above, the vacancy's holes can bond the anions around it in many ways. So further starting structures brought those anions together, or moved one towards the empty site. The most promising new structures, if any, were also relaxed in r²SCAN, and count where it finds them clearly lower. A still lower one isn't ruled out.", "Only the nearest neighbours are listed, so longer bonds may be left out."], "caution": "Some of these results are doubtful; see the notes after them.", "values": {"host_band_gap_eV": 1.17, "stable_charges": null, "transition_levels": [{"charges": "+1/-1", "above_valence_band_eV": null, "below_conduction_band_eV": null}, {"charges": "-1/-3", "above_valence_band_eV": 0.36, "below_conduction_band_eV": 0.81}]}, "structure": {"cell": {"a": 11.561, "b": 3.909, "c": 11.381, "beta": 112.37}, "sites": [["Y", "2e", 0.0491, 0.25, 0.2056], ["Sc", "2e", 0.1662, 0.25, 0.5957], ["Sc", "2e", 0.437, 0.25, 0.338], ["Sc", "2e", 0.7058, 0.25, 0.9802], ["Se", "2e", 0.1064, 0.25, 0.9684], ["Se", "2e", 0.3923, 0.25, 0.5616], ["Se", "2e", 0.4534, 0.25, 0.113], ["Se", "2e", 0.7418, 0.25, 0.757], ["Se", "2e", 0.7911, 0.25, 0.2385], ["Se", "2e", 0.9264, 0.25, 0.5878]], "relaxed_in": "r²SCAN", "starting_structure": "a calculated one from the Alexandria database"}, "ground_state": {"method": "r²SCAN", "program": "our DFT code", "energy_above_hull_meV_per_atom": 38, "magnetic_order": "none"}, "notes_on_the_results": {"notes": ["Charges from +1 to −3 were calculated, in a supercell of 60 atoms whose images lie 11.4 Å apart. There, at one mean-value k-point, away from Γ, VASP relaxed 34 defect structures with PBEsol, and then, with r²SCAN, the best at each charge that the defect held. A relaxation stops, often at its first step in the second functional, once it is predicted to gain under 4 meV more in the first or 8 meV in the second, and that gain is counted. One that runs out of steps may have up to 50 meV left. The size correction (after Kumagai and Oba) uses a static permittivity of 18 to 22 by axis. Of three sites it is on the one that is lowest at a charge of −3, by 0.45 and 0.98 eV in PBEsol. Its other charges were started only there, and on another site its levels may differ.", "VASP then ran HSE06 on four of the defect's structures and on the perfect cell, with the atoms held. Those are the states that were stable in r²SCAN or might become so, and the hybrid hasn't tested any other charge. The valence-band top is the perfect cell's highest level, moved by r²SCAN's step from its k-point to the true top, and the gap of 1.2 eV is HSE06's by our DFT code.", "As the Fermi level rises through the gap, the defect's charge seems to go from +1 to −1, then −3. (+1/−1) isn't settled: at a charge of 0, its hole might trap itself in so polar a crystal, and no distortion that would trap it was calculated. Whatever that state's energy, the charges +1 and −1 cross 0.33 eV above the valence-band top and 0.84 eV below the conduction-band bottom, so the acceptor level is at least that deep. The charge of +1 may not be stable at all, since the state at a charge of 0 may lie lower. (−1/−3) lies 0.36 eV above the valence-band top and 0.81 eV below the conduction-band bottom. It takes more than one electron at once (negative U), and there the charge −2 lies 0.11 eV higher.", "Counting from the valence-band top, the study from r²SCAN's energies, in the same gap, has (+1/−2) unsettled at 0.21 eV; (−2/−3) at 0.34 eV. That study's energy at a charge of −2 isn't plain r²SCAN's, whose self-interaction tends to spread a carrier. The trapped hole's energy is taken from its orbital, as calculated in the same structure without that carrier.", "At a charge of −3, its 6 nearest Se (at first 2.63 to 2.78 Å away) move about 0.05 Å outwards. At a charge of −1, its 6 nearest Se (at first 2.63 to 2.78 Å away) move by up to 0.1 Å outwards and 0.4 Å inwards, and two Se have formed a bond of 2.44 Å. At a charge of +1, one Se atom nearby moves 2.2 Å, into the empty site, and then has 2 Se at 2.43 Å.", "With self-interaction taken out, the study in r²SCAN traps a hole 0.34 eV from the valence-band top, at a charge of −2. Methods can differ by half an eV or more on such a carrier, even on one structure.", "The remaining notes are on the crystal's structure and ground state.", "At its size, the gap in r²SCAN is typically 20 to 40% too narrow, by our tests, and can be under half the real one."]}, "run_times": {"this_property": ["Our DFT code, r²SCAN single point (20 atoms, 24 k-points): 44 s on 4 vCPUs (Intel Xeon).", "Our DFT code, HSE06 single point (20 atoms, 48 k-points): 3.9 min on 32 vCPUs (Intel Xeon).", "Our DFT code, r²SCAN single point with band energies (20 atoms, 48 k-points, bands at 4 k-points): 11 s on 16 vCPUs (AMD EPYC).", "Our DFT code, r²SCAN DFPT Γ-point phonons, permittivity and Born charges with their ground state (20 atoms, 90 k-points, further k-points of its own for the field's response): 5.5 min on 16 vCPUs (AMD EPYC).", "pydefect, finite-size charge corrections, 41 runs: 2 to 3 s each on 4 vCPUs, summing to 84 s.", "Its runs, timed or not, include those on the perfect crystal, and the semilocal search for the defect's structures."]}}